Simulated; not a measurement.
{"material": "MoRh₃ on 3C-SiC(110)", "family": "contacts to silicon carbide", "design": {"semiconductor": "3C-SiC", "face": "(110)", "contact": "MoRh3"}, "name": "MoRh₃ on 3C-SiC(110)", "semiconductor": "3C-SiC", "semiconductor_face": "(110)", "contact": "MoRh3", "contact_structure": "relaxed from COD 1523677", "contact_space_group": "P6_3/mmc", "spin": "none, so any magnetic order is left out", "terminating_element": null, "segregated_element": null, "method": "Periodic cells of alternating semiconductor and contact, each with two interfaces and its own orientation of the contact, which takes the strain. The learned potential PET-MAD chose each cell's endings and arrangement. Our DFT code then relaxed all but the semiconductor's middle in r²SCAN (PAW, 480 eV). A barrier joins r²SCAN's Fermi level to the bulk's HSE06 band edges through the electrostatic potential in that middle, with spin–orbit coupling in the valence edge. It and the interface energy are means of the cell's two interfaces. The interface energy is against the bulk semiconductor and the strained contact, whose strain energy is the learned potential's, at the chemical potentials given, which are in the middle of any range that is left free, and against the pure element for any added atoms. That with no reservoir has each cell at the potentials that favour it least, of those that the two crystals allow. A relaxation has settled once its forces are under 0.12 eV/Å and the next step promises under 0.03 eV, or once they are under 0.35 eV/Å and two steps have gained under 0.03 eV.", "check_against_measurements": {"summary": "This method failed its comparison with measurements on such contacts. Against 8 published barriers of cleanly laid or reacted contacts on bare 6H-SiC, it was 0.39 eV off (root mean square), and 0.18 eV too high on average. Seven more, on oxygen-covered 3C-SiC, were 0.71 eV too low. Over all 15, the difference between two contacts was 0.51 eV off, which is worse than the 0.41 eV of predicting none, and had the right sign in only 12 of 23 pairs that differ by 0.2 eV or more. Most compounds, and interface energies, are unchecked. The calculated gaps are 0.11 to 0.14 eV under the measured ones in Hara's thesis (Kyoto University). So these values are this method's, and aren't known to be a real contact's.", "properties": {}}, "notes": ["with one cell, the barrier is that of the arrangement found, and another search could give a different one", "every interface is clean and at 0 K; the search lets the outer 3 to 4 Å of each crystal mix, which for a reactive metal can take up most or all of the contact, as that may be only 11 Å thick", "the search is short and can miss the lowest arrangement, and the barriers have no image lowering or band bending", "the k-mesh is shifted to leave out the zone's centre, so states at a band's very edge aren't sampled; a negative barrier means that the Fermi level lies in the band, and its size is rough", "VASP supplied the band edges' small steps from the k-mesh to the true extrema, and the spin–orbit shift"], "electron_barrier_eV": 0.71, "hole_barrier_eV": 1.51, "hse06_band_gap_eV": 2.22, "interface_energy_J_per_m2": 1.87, "interface_energy_with_no_reservoir_J_per_m2": 2.08, "values_are": "means over the cells", "cells_without_a_result": 0, "barrier_standard_error_eV": 0.27, "barrier_standard_error_is": "from the 0.27 eV by which such a contact's cells usually scatter", "chemical_potentials_against_the_elements_eV": {"Si": -0.36, "C": -0.36, "Mo": -0.52, "Rh": -0.17}, "cells": [{"contact_face": "(20-21)", "contact_strains_percent": [4.8, -5.1], "area_angstrom2": 53.6, "formula": "C56Mo14Rh42Si60", "electron_barrier_eV": 0.71, "hole_barrier_eV": 1.51, "interface_energy_J_per_m2": 1.87, "rough_electron_barriers_at_the_semiconductors_upper_and_lower_faces_from_the_field_in_its_middle_eV": [0.61, 0.8], "k_mesh": [6, 4, 1], "largest_force_eV_per_angstrom": 0.103, "relaxation_settled": true, "thickest_mixed_layer_angstrom": 0.0, "contact_atoms": 56, "contact_atoms_over_3.6_angstrom_from_the_semiconductors": 40, "structure_from_the_learned_potential": {"lattice_angstrom": [[3.079, 4.354, 0.0], [-9.236, 4.354, 0.0], [0.454, -2.477, 37.908]], "species": ["Mo", "Rh", "Rh", "Mo", "Rh", "Rh", "Rh", "Rh", "Rh", "Rh", "Mo", "Rh", "Rh", "Mo", "Rh", "Rh", "Si", "Si", "Si", "C", "Si", "C", "Si", "Si", "Si", "C", "C", "C", "C", "Si", "C", "C", "Si", "Si", "Si", "C", "Si", "C", "Si", "Si", "C", "C", "C", "Si", "C", "Si", "Si", "C", "Si", "C", "Si", "C", "Si", "C", "Si", "C", "Si", "C", "Si", "C", "Si", "C", "Si", "C", "Si", "C", "Si", "C", "Si", "C", "Si", "C", "Si", "C", "Si", "C", "Si", "C", "Si", "C", "Si", "C", "Si", "C", "Si", "C", "Si", "C", "Si", "C", "Si", "C", "Si", "C", "Si", "C", "Si", "C", "Si", "C", "Si", "C", "Si", "C", "Si", "C", "Si", "C", "Si", "C", "Si", "C", "Si", "Si", "C", "Si", "C", "C", "C", "C", "Si", "C", "Si", "C", "Si", "Si", "Si", "Si", "C", "C", "Si", "Si", "Rh", "Rh", "Rh", "Rh", "Mo", "Mo", "Rh", "Rh", "Rh", "Rh", "Rh", "Mo", "Rh", "Rh", "Rh", "Mo", "Rh", "Mo", "Rh", "Rh", "Rh", "Rh", "Mo", "Rh", "Rh", "Mo", "Rh", "Rh", "Rh", "Rh", "Mo", "Rh", "Rh", "Mo", "Rh", "Rh", "Rh", "Rh", "Mo", "Rh"], "cartesian_positions_angstrom": [[-3.125, 5.069, -15.797], [-0.162, 0.817, -15.816], [1.334, 3.046, -15.636], [-2.771, 1.205, -15.55], [-5.818, 5.598, -15.479], [-7.341, 3.421, -15.387], [-4.751, 3.008, -15.689], [-1.306, 3.305, -15.208], [-7.814, 5.52, -13.7], [-1.432, 5.565, -13.66], [-6.15, 7.552, -13.59], [-4.103, 5.774, -13.517], [-1.417, 0.97, -13.498], [-5.67, 3.906, -13.339], [-0.091, 3.403, -12.484], [-3.015, 3.566, -12.396], [-7.653, 6.447, -11.56], [-1.572, 6.49, -11.53], [-1.603, 2.03, -11.503], [-6.133, 7.56, -11.484], [-4.57, 6.566, -11.407], [-6.139, 3.283, -11.408], [-0.015, 4.303, -10.163], [-3.074, 4.358, -10.113], [-9.234, 4.329, -10.017], [-1.522, 5.435, -9.994], [-7.708, 5.422, -9.988], [-1.546, 1.039, -9.972], [-4.608, 5.437, -9.932], [-6.145, 4.378, -9.947], [-0.008, 3.257, -8.537], [-3.075, 3.269, -8.525], [-1.548, 2.173, -8.476], [-4.612, 2.179, -8.472], [1.534, 2.182, -8.47], [-6.156, 7.615, -8.459], [-4.608, 6.539, -8.421], [-6.152, 3.27, -8.429], [-0.003, 4.351, -6.966], [-3.076, 4.353, -6.953], [-1.537, 5.442, -6.938], [-1.542, 1.09, -6.935], [-7.699, 5.447, -6.927], [-0.001, 0.002, -6.926], [-4.615, 5.44, -6.905], [-6.156, 4.359, -6.905], [-4.616, 6.532, -5.377], [-6.156, 3.263, -5.377], [-1.537, 6.528, -5.391], [-3.078, 3.267, -5.402], [-7.699, 6.534, -5.388], [-6.157, 7.62, -5.386], [-1.541, 2.177, -5.392], [-0.002, 3.269, -5.406], [-6.157, 4.354, -3.848], [-4.618, 5.442, -3.848], [-3.079, 4.354, -3.848], [-1.539, 5.442, -3.848], [-9.236, 4.354, -3.848], [-7.696, 5.442, -3.848], [0.0, 4.354, -3.848], [-1.539, 1.088, -3.848], [-4.618, 6.531, -2.309], [-6.157, 3.265, -2.309], [-4.618, 2.177, -2.309], [-3.079, 3.265, -2.309], [-7.696, 6.531, -2.309], [-6.157, 7.619, -2.309], [-1.539, 2.177, -2.309], [0.0, 3.265, -2.309], [-6.157, 4.354, -0.77], [-4.618, 5.442, -0.77], [-3.079, 4.354, -0.77], [-1.539, 5.442, -0.77], [-6.157, 8.708, -0.77], [-7.696, 5.442, -0.77], [0.0, 4.354, -0.77], [-1.539, 1.088, -0.77], [-4.618, 6.531, 0.77], [-6.157, 3.265, 0.77], [-4.618, 2.177, 0.77], [-3.079, 3.265, 0.77], [-7.696, 6.531, 0.77], [-6.157, 7.619, 0.77], [-1.539, 2.177, 0.77], [0.0, 3.265, 0.77], [-6.157, 4.354, 2.309], [-4.618, 5.442, 2.309], [-3.079, 4.354, 2.309], [-1.539, 5.442, 2.309], [-9.236, 4.354, 2.309], [-7.696, 5.442, 2.309], [0.0, 4.354, 2.309], [-1.539, 1.088, 2.309], [-4.618, 6.531, 3.848], [-6.157, 3.265, 3.848], [-4.618, 2.177, 3.848], [-3.079, 3.265, 3.848], [-7.696, 6.531, 3.848], [-6.157, 7.619, 3.848], [-1.539, 2.177, 3.848], [0.0, 3.265, 3.848], [-6.16, 4.354, 5.408], [-4.62, 5.445, 5.394], [-3.079, 4.355, 5.377], [-1.541, 5.44, 5.367], [-9.235, 4.347, 5.416], [-7.696, 5.439, 5.387], [0.003, 4.353, 5.38], [-1.535, 1.083, 5.388], [-4.622, 2.188, 6.88], [-3.072, 3.253, 6.901], [1.539, 2.17, 6.922], [-1.523, 2.17, 6.921], [0.006, 3.267, 6.913], [-4.627, 6.532, 6.939], [-6.165, 3.263, 6.976], [-6.159, 7.617, 6.999], [-1.551, 5.423, 8.374], [-4.619, 5.393, 8.434], [-3.07, 4.329, 8.436], [-7.693, 5.422, 8.444], [0.009, 4.376, 8.441], [-1.53, 1.08, 8.463], [-6.171, 4.312, 8.6], [-6.16, 8.683, 8.628], [-4.643, 2.193, 9.829], [1.49, 2.227, 9.892], [-3.046, 3.238, 9.92], [-0.022, 3.309, 9.92], [-1.501, 2.169, 10.002], [-4.642, 6.305, 10.016], [-6.22, 3.402, 10.922], [-6.11, 7.745, 10.988], [-1.863, 5.184, 11.767], [-7.729, 5.46, 11.88], [-3.485, 2.977, 11.94], [0.27, 3.535, 12.002], [-1.267, 1.252, 12.114], [-4.602, 5.437, 12.132], [-4.643, 7.756, 13.672], [-1.701, 3.346, 13.802], [-0.173, 5.514, 13.83], [-6.318, 5.61, 13.94], [1.946, 3.767, 14.118], [0.359, 1.639, 14.182], [-4.292, 3.78, 14.221], [-2.78, 6.005, 14.06], [-4.629, 5.927, 15.923], [-0.022, 3.717, 15.917], [-1.606, 1.541, 15.901], [-6.22, 3.77, 15.933], [-2.599, 4.151, 16.217], [-7.209, 6.367, 16.274], [-8.758, 4.174, 16.192], [-4.177, 1.992, 16.247], [1.625, 4.102, 17.984], [-3.009, 6.276, 18.014], [-4.553, 4.12, 18.009], [0.058, 1.936, 17.971], [-5.569, 6.715, 18.325], [-0.958, 4.532, 18.316], [-2.51, 2.377, 18.278], [-7.134, 4.548, 18.34], [-4.414, 2.291, 20.064], [-9.059, 4.469, 20.142], [-7.536, 6.621, 20.048], [-2.905, 4.496, 20.117], [0.7, 4.879, 20.401], [-3.9, 7.101, 20.385], [-5.487, 4.922, 20.421], [-0.863, 2.722, 20.351]]}, "structure_relaxed_in_r2scan": {"lattice_angstrom": [[3.079, 4.354, 0.0], [-9.236, 4.354, 0.0], [0.506, -2.577, 37.891]], "species": ["Mo", "Rh", "Rh", "Mo", "Rh", "Rh", "Rh", "Rh", "Rh", "Rh", "Mo", "Rh", "Rh", "Mo", "Rh", "Rh", "Si", "Si", "Si", "C", "Si", "C", "Si", "Si", "Si", "C", "C", "C", "C", "Si", "C", "C", "Si", "Si", "Si", "C", "Si", "C", "Si", "Si", "C", "C", "C", "Si", "C", "Si", "Si", "C", "Si", "C", "Si", "C", "Si", "C", "Si", "C", "Si", "C", "Si", "C", "Si", "C", "Si", "C", "Si", "C", "Si", "C", "Si", "C", "Si", "C", "Si", "C", "Si", "C", "Si", "C", "Si", "C", "Si", "C", "Si", "C", "Si", "C", "Si", "C", "Si", "C", "Si", "C", "Si", "C", "Si", "C", "Si", "C", "Si", "C", "Si", "C", "Si", "C", "Si", "C", "Si", "C", "Si", "C", "Si", "C", "Si", "Si", "C", "Si", "C", "C", "C", "C", "Si", "C", "Si", "C", "Si", "Si", "Si", "Si", "C", "C", "Si", "Si", "Rh", "Rh", "Rh", "Rh", "Mo", "Mo", "Rh", "Rh", "Rh", "Rh", "Rh", "Mo", "Rh", "Rh", "Rh", "Mo", "Rh", "Mo", "Rh", "Rh", "Rh", "Rh", "Mo", "Rh", "Rh", "Mo", "Rh", "Rh", "Rh", "Rh", "Mo", "Rh", "Rh", "Mo", "Rh", "Rh", "Rh", "Rh", "Mo", "Rh"], "cartesian_positions_angstrom": [[-3.096, 5.081, -15.751], [-0.164, 0.88, -15.837], [1.303, 3.137, -15.587], [-2.81, 1.253, -15.551], [-5.853, 5.65, -15.489], [-7.378, 3.474, -15.368], [-4.791, 3.052, -15.672], [-1.322, 3.283, -15.095], [-7.831, 5.523, -13.688], [-1.415, 5.551, -13.641], [-6.126, 7.527, -13.548], [-4.13, 5.743, -13.521], [-1.418, 0.889, -13.512], [-5.716, 3.939, -13.306], [-0.112, 3.357, -12.502], [-3.015, 3.51, -12.417], [-7.658, 6.49, -11.521], [-1.587, 6.502, -11.525], [-1.6, 1.986, -11.524], [-6.129, 7.573, -11.46], [-4.568, 6.576, -11.415], [-6.136, 3.291, -11.394], [-0.008, 4.289, -10.15], [-3.079, 4.346, -10.121], [-9.225, 4.338, -9.996], [-1.523, 5.425, -10.004], [-7.7, 5.432, -9.983], [-1.544, 1.038, -9.97], [-4.601, 5.442, -9.936], [-6.138, 4.392, -9.939], [-0.007, 3.252, -8.521], [-3.073, 3.259, -8.525], [-1.545, 2.167, -8.471], [-4.61, 2.173, -8.474], [1.537, 2.184, -8.46], [-6.152, 7.617, -8.45], [-4.603, 6.541, -8.426], [-6.147, 3.272, -8.429], [-0.002, 4.349, -6.962], [-3.075, 4.351, -6.957], [-1.536, 5.439, -6.937], [-1.541, 1.084, -6.93], [-7.694, 5.444, -6.922], [0.002, 0.002, -6.921], [-4.611, 5.44, -6.907], [-6.151, 4.358, -6.905], [-4.613, 6.531, -5.379], [-6.154, 3.264, -5.376], [-1.537, 6.527, -5.393], [-3.077, 3.264, -5.402], [-7.696, 6.533, -5.387], [-6.155, 7.619, -5.383], [-1.541, 2.174, -5.394], [-0.001, 3.266, -5.402], [-6.157, 4.354, -3.848], [-4.618, 5.442, -3.848], [-3.079, 4.354, -3.848], [-1.539, 5.442, -3.848], [-9.236, 4.354, -3.848], [-7.696, 5.442, -3.848], [0.0, 4.354, -3.848], [-1.539, 1.088, -3.848], [-4.618, 6.531, -2.309], [-6.157, 3.265, -2.309], [-4.618, 2.177, -2.309], [-3.079, 3.265, -2.309], [-7.696, 6.531, -2.309], [-6.157, 7.619, -2.309], [-1.539, 2.177, -2.309], [0.0, 3.265, -2.309], [-6.157, 4.354, -0.77], [-4.618, 5.442, -0.77], [-3.079, 4.354, -0.77], [-1.539, 5.442, -0.77], [-6.157, 8.708, -0.77], [-7.696, 5.442, -0.77], [0.0, 4.354, -0.77], [-1.539, 1.088, -0.77], [-4.618, 6.531, 0.77], [-6.157, 3.265, 0.77], [-4.618, 2.177, 0.77], [-3.079, 3.265, 0.77], [-7.696, 6.531, 0.77], [-6.157, 7.619, 0.77], [-1.539, 2.177, 0.77], [0.0, 3.265, 0.77], [-6.157, 4.354, 2.309], [-4.618, 5.442, 2.309], [-3.079, 4.354, 2.309], [-1.539, 5.442, 2.309], [-9.236, 4.354, 2.309], [-7.696, 5.442, 2.309], [0.0, 4.354, 2.309], [-1.539, 1.088, 2.309], [-4.618, 6.531, 3.848], [-6.157, 3.265, 3.848], [-4.618, 2.177, 3.848], [-3.079, 3.265, 3.848], [-7.696, 6.531, 3.848], [-6.157, 7.619, 3.848], [-1.539, 2.177, 3.848], [0.0, 3.265, 3.848], [-6.166, 4.357, 5.409], [-4.623, 5.446, 5.392], [-3.079, 4.361, 5.375], [-1.541, 5.445, 5.369], [-9.239, 4.35, 5.417], [-7.7, 5.442, 5.388], [0.002, 4.356, 5.379], [-1.538, 1.088, 5.388], [-4.626, 2.2, 6.878], [-3.077, 3.267, 6.902], [1.534, 2.171, 6.923], [-1.529, 2.179, 6.923], [0.001, 3.273, 6.913], [-4.632, 6.535, 6.934], [-6.17, 3.268, 6.974], [-6.165, 7.616, 6.992], [-1.55, 5.446, 8.378], [-4.623, 5.411, 8.442], [-3.075, 4.354, 8.429], [-7.704, 5.426, 8.452], [0.004, 4.392, 8.433], [-1.539, 1.091, 8.461], [-6.172, 4.319, 8.602], [-6.177, 8.684, 8.62], [-4.644, 2.213, 9.833], [1.477, 2.237, 9.902], [-3.038, 3.274, 9.925], [-0.039, 3.323, 9.906], [-1.51, 2.183, 9.999], [-4.66, 6.331, 10.024], [-6.214, 3.383, 10.954], [-6.137, 7.741, 11.002], [-1.871, 5.153, 11.734], [-7.746, 5.446, 11.878], [-3.462, 2.947, 11.916], [0.252, 3.524, 11.968], [-1.266, 1.248, 12.108], [-4.614, 5.45, 12.123], [-4.632, 7.757, 13.634], [-1.698, 3.324, 13.784], [-0.159, 5.485, 13.802], [-6.306, 5.573, 13.929], [1.95, 3.727, 14.091], [0.358, 1.628, 14.194], [-4.295, 3.756, 14.188], [-2.773, 6.005, 14.012], [-4.601, 5.892, 15.909], [-0.013, 3.696, 15.902], [-1.619, 1.526, 15.898], [-6.22, 3.766, 15.917], [-2.586, 4.107, 16.207], [-7.186, 6.336, 16.261], [-8.755, 4.16, 16.161], [-4.193, 1.965, 16.216], [1.648, 4.079, 17.97], [-2.983, 6.238, 18.008], [-4.545, 4.09, 18.005], [0.07, 1.926, 17.944], [-5.545, 6.688, 18.306], [-0.946, 4.517, 18.299], [-2.503, 2.35, 18.263], [-7.132, 4.536, 18.314], [-4.364, 2.234, 20.067], [-9.018, 4.45, 20.169], [-7.515, 6.61, 20.019], [-2.895, 4.466, 20.112], [0.746, 4.832, 20.406], [-3.849, 7.06, 20.331], [-5.474, 4.878, 20.431], [-0.836, 2.704, 20.312]]}}], "notes_on_the_results": {"notes": ["the search could add or remove atoms at the chemical potentials given, as if from a reservoir, and the interface energy includes what that gained; had the two crystals been their only source, with pure elements left over, the same cells would give 2.08 J/m², or less if those elements reacted in turn"]}, "run_times": ["structure search with the learned potential PET-MAD (172 atoms): 1,297 s on 16 vCPUs (AMD EPYC).", "r²SCAN relaxation in our DFT code (172 atoms): 329 s on 16 vCPUs (Intel Xeon).", "r²SCAN single point in our DFT code (172 atoms): 1,457 s on 16 vCPUs (Intel Xeon)."]}